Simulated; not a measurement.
{"series": "Crystals of M2(C3H9NSi)2(NMe2)6 (C3H9NSi is C[Si](C)(C)[N-2]; NMe2 is C[N-]C)", "what_changes": "the metal M, or the crystal's form", "about": "These values are gathered from the members' own records, and the series may have further members that aren't given here. A pair of members is compared in the methods that have both. The methods disagree on it if two put it in opposite orders, each by more than any stated margin, and it's otherwise too close to tell if one is within that margin. Signs are counted likewise. A percentage is null where the mean size is within the margin. Agreement between methods doesn't show that they're right.", "quantities": [{"quantity": "the static energy of sublimation, in kJ/mol", "methods_and_checks": ["Plane-wave PAW DFT in VASP 6.6.1, at 520 eV, without spin–orbit coupling. rev-vdW-DF2 relaxed the crystal, with its cell and in its starting symmetry unless a mode at Γ proved clearly unstable, and the free molecule. r²SCAN-D4, r²SCAN+rVV10 and, in all but the dearest crystals, PBE0-D4 are single points on those structures. The compound is taken to stay this crystal and to evaporate whole: melting, other crystal forms, the loss of a ligand and decomposition weren't calculated, so a value doesn't show that it can be sublimed. In a check against measurements, rev-vdW-DF2 met our marks for enthalpies and temperatures, but missed our mark for changes between like compounds. They're mostly halides, carbonyls, cyclopentadienyls and β-diketonates, with no amide or alkoxide. Some vibrations, single points and gases' shapes were redone after its first scores. On 69 measured crystals the enthalpy's mean error was 13% in rev-vdW-DF2, 13% in r²SCAN-D4, 19% in r²SCAN+rVV10 and 11% in PBE0-D4, with biases of +8%, +3%, +17% and +3%. Part of that is the measurements', as two of one compound differ by 13% on average, in the 39 that have several. In rev-vdW-DF2 the change between 92 like pairs was off by 14 kJ/mol (81% of its mean size), with the right sign in 40 of the 53 changes of 10 kJ/mol or more. On 29, the kelvins at which a measured pressure is reached were off by 8%, 12%, 8% and 12%, in that order of methods, and the pressures by a mean 1.0, 1.6, 1.0 and 1.7 powers of ten. For the 16 metal-organics, hypothetical packings included, log10 of the calculated pressure over the measured one averaged +1.2, +1.9, +0.1 and +2.4, and 9 M(acac)3's entropies of sublimation were 12 to 20% too high, which r²SCAN+rVV10's high enthalpies offset. Hypothetical packings were off by 24% in 25 enthalpies and 15% in 6 temperatures, in rev-vdW-DF2. The worst temperature, ZrBr4's, was off by -44%."], "members": [{"member": "Nb2(C3H9NSi)2(NMe2)6 in P-1, hypothetical, packed as its analogue in COD 4327901", "rev-vdW-DF2": 137.6, "r²SCAN-D4": 121.1, "r²SCAN+rVV10": 143.4, "PBE0-D4": 112.0}, {"member": "Ta2(C3H9NSi)2(NMe2)6 in P-1, COD 4327901", "rev-vdW-DF2": 138.5, "r²SCAN-D4": 121.1, "r²SCAN+rVV10": 144.5, "PBE0-D4": 112.0}], "agreement": {"margin": 2.0, "all methods": {"on_each_member's_sign": {"agree": 2, "disagree": 0}, "on_each_pair's_order": {"agree": 0, "disagree": 0, "too_close_to_tell": 1}}, "r²SCAN-D4 against rev-vdW-DF2": {"on_each_member's_sign": {"agree": 2, "disagree": 0}, "on_each_pair's_order": {"agree": 0, "disagree": 0, "too_close_to_tell": 1}, "mean_difference": -17.0, "mean_absolute_difference_as_percent_of_the_mean_size": 12.3, "mean_absolute_difference_in_changes_between_members_as_percent_of_their_mean_size": null}, "r²SCAN+rVV10 against rev-vdW-DF2": {"on_each_member's_sign": {"agree": 2, "disagree": 0}, "on_each_pair's_order": {"agree": 0, "disagree": 0, "too_close_to_tell": 1}, "mean_difference": 5.9, "mean_absolute_difference_as_percent_of_the_mean_size": 4.3, "mean_absolute_difference_in_changes_between_members_as_percent_of_their_mean_size": null}, "PBE0-D4 against rev-vdW-DF2": {"on_each_member's_sign": {"agree": 2, "disagree": 0}, "on_each_pair's_order": {"agree": 0, "disagree": 0, "too_close_to_tell": 1}, "mean_difference": -26.0, "mean_absolute_difference_as_percent_of_the_mean_size": 18.9, "mean_absolute_difference_in_changes_between_members_as_percent_of_their_mean_size": null}}}]}